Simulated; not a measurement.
{"formula": "C2H14N2O6P2", "space_group": "P2_1/c", "property": "orbital make-up of the electronic states", "method": {"name": "r²SCAN+rVV10, with Löwdin's projections of the states", "program": "our DFT code", "known_error": "In our tests on 61 crystals, our DFT code and VASP agreed within 0.05 eV on a centre and 1 point on a share nine times in ten, but another choice of orbitals often changes a share by 10 to 60% of itself, and typically moves a centre by 0.1 eV, or by 0.3 for an early metal's d and 0.7 for a metal's p."}, "notes": ["Our DFT code projects the states on free atoms' orbitals, made orthogonal by Löwdin's method, and our own script averages over energy, so counts and shares are approximate.", "A shell's centre is the mean energy of the middle 80% of its filled states, over all its element's atoms, and its marks are the means around their 10% and 90% points. Its count includes its share of the bonds, so a formally empty shell has one too.", "What a shell has below the lowest energy that is counted, as in the 2s bands of N, O and F, is left out, so its count can be short.", "Energies are from the valence-band top, and states are counted down to −12 eV. A shell may have gaps between its marks, so its centre is a mean and needn't be a level. Weight in a distant band can pull a mark far out, and the centre too.", "The shares of the highest filled and the lowest empty state are means over any states that are degenerate with them. Those within 0.3 eV can differ, since a flatter band nearby can outweigh that state.", "The remaining notes are on the crystal's structure and ground state.", "In a crystal of molecules, the gap in r²SCAN+rVV10 was typically 35 to 45% narrower than by G₀W₀ in our tests."], "caution": "Some of these results are doubtful; see the notes after them.", "structure": {"cell": {"a": 4.62, "b": 15.582, "c": 6.37, "beta": 102.94}, "sites": [["C", "4e", 0.0344, 0.0254, 0.1043], ["H", "4e", 0.0597, 0.1536, 0.1954], ["H", "4e", 0.1253, 0.5106, 0.2979], ["H", "4e", 0.1675, 0.134, 0.9614], ["H", "4e", 0.1991, 0.6323, 0.533], ["H", "4e", 0.2575, 0.0116, 0.198], ["H", "4e", 0.1895, 0.6476, 0.0272], ["H", "4e", 0.4416, 0.7547, 0.8627], ["P", "4e", 0.4164, 0.1746, 0.5997], ["O", "4e", 0.1059, 0.1888, 0.4647], ["O", "4e", 0.3995, 0.6248, 0.0426], ["O", "4e", 0.4375, 0.1307, 0.8137], ["N", "4e", 0.0149, 0.1183, 0.0537]], "relaxed_in": "r²SCAN+rVV10", "starting_structure": "a measured one from the Crystallography Open Database"}, "values": {"filled_shells": {"C 2p": {"electrons_per_atom": 2.9, "centre_eV": -4.45, "lower_mark_eV": -8.0, "upper_mark_eV": -2.2}, "H 1s": {"electrons_per_atom": 0.6, "centre_eV": -5.25, "lower_mark_eV": -8.8, "upper_mark_eV": -1.2}, "P 3p": {"electrons_per_atom": 1.5, "centre_eV": -4.95, "lower_mark_eV": -7.3, "upper_mark_eV": -2.4}, "O 2p": {"electrons_per_atom": 5.0, "centre_eV": -2.3, "lower_mark_eV": -6.6, "upper_mark_eV": -0.3}, "N 2p": {"electrons_per_atom": 3.9, "centre_eV": -6.28, "lower_mark_eV": -8.3, "upper_mark_eV": -2.7}}, "shares_within_0.3_eV_of_the_valence_band_top_percent": {"O 2p": 91, "N 2p": 4, "H 1s": 2, "C 2p": 1, "the rest": 2}, "shares_within_0.3_eV_of_the_conduction_band_bottom_percent": {"H 1s": 37, "C 2p": 7, "P 3p": 3, "O 2p": 3, "N 2p": 2, "the rest": 47}, "shares_of_the_highest_filled_state_percent": {"O 2p": 89, "N 2p": 6, "C 2p": 2, "H 1s": 2, "the rest": 1}, "shares_of_the_lowest_empty_state_percent": {"H 1s": 38, "C 2p": 7, "O 2p": 3, "N 2p": 2, "P 3p": 2, "the rest": 47}}, "ground_state": {"method": "r²SCAN+rVV10", "program": "our DFT code", "energy_above_hull_meV_per_atom": 87, "magnetic_order": "none"}, "notes_on_the_results": {"notes": ["The rest of the states lies in shells that aren't named, such as most elements' outer s, or in no orbital, as between the atoms. At the conduction-band bottom it is so large that the named shells are a poor description.", "The remaining notes are on the crystal's structure and ground state.", "Its volume ends 6% smaller than in the measured structure from which it began. The calculation leaves out thermal and zero-point expansion."]}, "run_times": {"this_property": ["Our DFT code, r²SCAN+rVV10 single point with density of states (52 atoms, 72 k-points, 432-point k-mesh for the density of states): 41 s on 16 vCPUs (AMD EPYC)."]}}